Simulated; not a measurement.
{"formula": "SiH2Cl2", "space_group": "Fdd2", "property": "band gap", "method": {"name": "HSE06, without phonons or spin–orbit coupling, but for the values that name the coupling", "program": "dft", "known_error": "In our tests on crystals of molecules or rare-gas atoms, HSE06's gap was 2 to 4.6 eV narrower than our G₀W₀'s and 3.8 narrower than one measured band gap, though 0.3 above one edge of absorption."}, "notes": ["HSE06's band edges were sought on its k-mesh, at points where the ground state's bands lie at or near their edges, and where its own levels pointed to a narrower gap. So a place that symmetry doesn't fix is usually taken from those bands, and is only rough.", "Coordinates of k are in the reciprocal axes of the conventional cell."], "caution": "The crystal's structure or ground state is in some doubt; see the notes after the results.", "structure": {"cell": {"a": 12.234, "b": 14.804, "c": 4.488}, "sites": [["Si", "8a", 0, 0, 0], ["H", "16b", 0.0136, 0.083, 0.8247], ["Cl", "16b", 0.1144, 0.2348, 0.5145]], "relaxed_in": "r²SCAN+rVV10", "starting_structure": "a calculated one, made by putting other elements into a structure from the Materials Project or the Crystallography Open Database and relaxing it with the learned potential PET-OMat"}, "values": {"band_gap_eV": 6.59, "gap_type": "indirect", "valence_top_at": "Γ", "conduction_bottom_at": "near k = (0.58, 0, 0)", "least_direct_gap_eV": 6.69, "least_direct_gap_at": "near k = (0.47, 0, 0)", "band_gap_with_spin_orbit_eV": 6.59}, "ground_state": {"method": "r²SCAN+rVV10", "program": "dft", "energy_above_hull_meV_per_atom": 13, "band_gap_eV": 5.71, "magnetic_order": "none"}, "notes_on_the_results": {"notes": ["At their nearest, the two edges' k-points lie 0.30 Å⁻¹ apart.", "Spin–orbit coupling doesn't change the gap in r²SCAN on this structure, and so is taken not to change HSE06's.", "The remaining notes are on the crystal's structure and ground state.", "The crystal's relaxation moved far from the starting structure.", "The crystal lies 13 meV per atom above another structure of this formula, one from our own calculations in space group C2/c."]}, "run_times": {"this_property": ["HSE06 single point with band energies (10 atoms, 24 k-points, bands at 3 k-points): 12 s on 16 vCPUs (Intel Xeon).", "r²SCAN single point, 2 runs (10 atoms): 7 s (48 k-points) and 23 s (192 k-points) on 4 vCPUs (Intel Xeon).", "r²SCAN single point with band energies, 3 runs (10 atoms, 48 k-points): from 8 s (bands at 8 k-points) to 33 s (bands at 89 k-points) on 4 vCPUs (Intel Xeon), summing to 60 s.", "r²SCAN+SOC single point with band energies (10 atoms, 48 k-points, with a search for the band edges over many further k-points): 34 s on 16 vCPUs (Intel Xeon).", "Together these used 18 vCPU-minutes.", "Of these, the runs added for a study of the band edges with spin–orbit coupling (methods run: r²SCAN, r²SCAN+SOC) used 15 vCPU-minutes.", "A calculation may also rest on runs that weren't added for it."]}}